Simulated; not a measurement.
{"formula": "WMo2Se4S2", "space_group": "P3m1", "property": "band gap under pressure", "method": {"name": "r²SCAN+rVV10, from cells of slightly less and more volume with the shape and atoms relaxed, at 0 K", "program": "dft", "known_error": "In our tests of r²SCAN on nine mostly stiff crystals without moments, the gap's dE/d ln V was on average 1.0 eV from the measured one and its dE/dP 7 meV per GPa, though a soft crystal's error per GPa can be many times that."}, "notes": ["Its molecules, chains or layers are only weakly bound to one another, so the modulus, and any slope per GPa, is rough.", "The slopes leave out spin–orbit coupling, which can change them."], "caution": "Some of these results are doubtful; see the notes after them.", "structure": {"cell": {"a": 3.255, "c": 19.965}, "sites": [["W", "1a", 0, 0, 0], ["Mo", "1a", 0, 0, 0.3498], ["Mo", "1b", "1/3", "2/3", 0.6801], ["Se", "1a", 0, 0, 0.5962], ["Se", "1a", 0, 0, 0.7639], ["Se", "1b", "1/3", "2/3", 0.2659], ["Se", "1b", "1/3", "2/3", 0.4337], ["S", "1b", "1/3", "2/3", 0.0769], ["S", "1b", "1/3", "2/3", 0.9231]], "relaxed_in": "r²SCAN+rVV10", "starting_structure": "a calculated one from the Alexandria database"}, "values": {"gap_slope_with_pressure_meV_per_GPa": null, "gap_slope_with_log_volume_eV": null, "least_direct_gap_slope_with_log_volume_eV": -0.98, "hydrostatic_bulk_modulus_GPa": 35.1}, "ground_state": {"method": "r²SCAN+rVV10", "program": "dft", "energy_above_hull_meV_per_atom": 21, "band_gap_eV": 0.83, "band_gap_with_spin_orbit_eV": 0.8, "magnetic_order": "none"}, "notes_on_the_results": {"notes": ["With 2% less and more volume (steps of 0.02 in ln V), and the shape and atoms relaxed, the pressure changes by +0.81 and −0.59 GPa, which is a bulk modulus of 35.1 GPa. Each 1% of volume changes a by 0.11% and c by 0.79%.", "The r²SCAN+rVV10 gap changes by −24 meV when squeezed and by +13 meV when stretched. Those make no single slope. The squeezed side alone gives a dE/d ln V of 1.21 eV and the stretched side 0.65, and neither counts as a result.", "The least direct gap changes by +18 meV when squeezed and by −21 meV when stretched, so its dE/d ln V is −0.98 eV and its dE/dP is 27.8 meV per GPa.", "Its elastic constants didn't settle whether the structure is mechanically stable, and these results are for it with its symmetry kept.", "A slope of under 1 eV in the volume is within the method's error, so even its sign is unsure.", "The remaining notes are on the crystal's structure and ground state.", "At its size, the gap in r²SCAN+rVV10 is typically 20 to 40% too narrow, by our tests, and can be under half the real one."]}, "run_times": {"this_property": ["r²SCAN+rVV10 relaxation in a fixed cell, 5 runs (9 atoms, 288 k-points): from 14 s (2 steps) to 29 s (5 steps) on 16 vCPUs (AMD EPYC), summing to 1.7 min.", "r²SCAN+rVV10 single point with band energies, 3 runs (9 atoms, bands at 28 k-points): from 17 s (144 k-points) to 23 s (200 k-points) on 4 vCPUs (AMD EPYC), summing to 59 s.", "Together these used 31 vCPU-minutes."]}}